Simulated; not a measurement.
{"property": "XPS core-level shifts at a defect", "host": "4H-SiC", "formula": "SiC", "space_group": "P6_3mc", "defect": "Ge on a site of Si next to O on a site of C", "symbol": "Ge_Si–O_C(+2)", "charge": 2, "series": ["Core-level shifts of O in 4H-SiC", "Core-level shifts of Ge in 4H-SiC", "Core-level shifts of the host's atoms around a guest on a site of Si next to O on a site of C in 4H-SiC"], "method": "Every value is calculated by DFT, and not measured, in the plane-wave PAW program VASP 6.6.1. The cell has 160 sites, on a lattice from r²SCAN in our DFT code, with one mean-value k-point, a cutoff of 410 eV, a finer grid for the density than usual and the PAW files C, Ge_d_GW, O and Si_GW. The start is the lowest state of this charge in an earlier search of many sites, shapes and spins, in r²SCAN and HSE06. Its relaxation is in the meta-GGA r²SCAN, as a closed shell. That state's bonds, charges and core levels are used to choose at most three atoms, within 5.5 Å of the defect. On that structure, r²SCAN, the screened hybrid HSE06 and the GGA PBEsol give each one's binding energy as the difference of two total energies (ΔSCF), without and with a whole core hole. Its electron leaves the cell, the valence electrons relax, and the atoms and the other core electrons are held. The hole has no spin, and there is no spin–orbit coupling. Such an energy holds a constant of the PAW file, so only its shift is given, from a reference in the same supercell. Our own code aligns each cell with the perfect one by its far atoms' core levels, and takes out the potential of a charged defect's images, as Kumagai and Oba's point charges (Phys. Rev. B 89, 195205) in the crystal's calculated static permittivity. Bader charges are from critic2, with the smooth valence density summed in the whole density's basins, so they can differ from all-electron ones. The warm-ups start from neutral atoms' density, which in a charged cell draws a harmless warning from VASP's mixer (BRMIX).", "definitions": "A positive shift is to a higher binding energy. It's that between two peaks of one sample, with one Fermi level, in the limit of few defects. A defect that moves the Fermi level also moves all the peaks together, which isn't counted. A charged defect's own potential is counted, with no screening by free carriers or by a nearby defect of the other sign. The initial-state part is from the Kohn–Sham core level in the ground state, and the screening part is the rest, which is negative where the electrons screen the hole better than at the reference. The final state is the one that an SCF with a closed shell reached, and there are no satellites, widths or intensities. Few atoms lie beside a dilute defect, so a shift doesn't show that its peak could be seen. A small v is a vacancy.", "lab_check": "This method missed its lab check, whose mark was a mean miss of 25%. On 36 shifts of a host's atom with one or two known bonds changed, r²SCAN's mean miss was 0.63 eV, or 56% of the measured shifts' mean size (59% in HSE06 and 52% in PBEsol). Of the 34 that were measured at 0.3 eV or more, it gave 33 the right sign and 1 almost no shift, but it gave the smaller shift of Si–H in silicon the wrong sign. All are lines of O, C, Si, Ge or As, so no metal's line was checked, and none was measured at a lone defect in a bulk crystal. They are of the same bond at a surface, at an interface or in a film, where its strain, screening and charge differ. Our shift was too large in 13 of the 14 where our defect was charged (mostly O–H), and too small in 15 of the 22 where it was neutral. On 6 shifts between two forms of a guest, mostly in heavily doped or implanted samples, r²SCAN's mean miss was 2.55 eV (89%), with every sign right. Most of that miss is from two shifts in SiO₂ between forms of opposite charge, which it made about 2.5 times too large.", "known_error": "In our tests in r²SCAN, a cell about twice as large moved 35 shifts at 16 charged defects by a mean 0.02 eV (1.5% of their mean size) and at most 0.08, and 12 shifts at 6 neutral ones by a mean 0.04 eV (6%) and at most 0.15, at a deep defect in silicon. A cutoff of 600 eV with harder PAW files for the light elements moved 20 shifts by a mean 0.01 eV (0.7%). Like atoms' core levels in the perfect cells differ by up to 0.04 eV, and mostly by under 0.01, so a shift of under 0.1 eV means little. Searching 61 defects again, with three times the random moves, found a lower state at 7 of their 183 stable charges (4%).", "lines": [{"line": "O 1s", "atom": "O1", "which": "the defect's own O", "neighbours_in_r²SCAN": "3 Si at 1.94 Å and 1 Ge at 2.24 Å", "Bader_charge_in_r²SCAN_e": -1.61, "against": "the line of O_C(+2) in the same crystal", "shift_eV": {"r²SCAN": -0.16, "HSE06": -0.14, "PBEsol": -0.14}, "agreement_between_methods": "The three methods agree on the sign. They span 0.02 eV, or 14% of their mean size.", "parts_in_r²SCAN_eV": {"initial_state": -0.18, "screening": 0.02}, "alignment_and_images_included_in_r²SCAN_eV": -0.03, "reference_sites_in_r²SCAN": [{"neighbours": "4 Si at 2.00 to 2.02 Å", "Bader_charge_e": -1.67}]}, {"line": "Ge 2p", "atom": "Ge2", "which": "the defect's own Ge", "neighbours_in_r²SCAN": "3 C at 1.90 Å and 1 O at 2.24 Å", "Bader_charge_in_r²SCAN_e": 1.53, "against": "the line of Ge_Si(0) in the same crystal", "shift_eV": {"r²SCAN": 1.72, "HSE06": 1.81, "PBEsol": 1.61}, "agreement_between_methods": "The three methods agree on the sign. They span 0.20 eV, or 12% of their mean size.", "parts_in_r²SCAN_eV": {"initial_state": 1.73, "screening": -0.01}, "alignment_and_images_included_in_r²SCAN_eV": 0.66, "reference_sites_in_r²SCAN": [{"neighbours": "4 C at 1.96 Å", "Bader_charge_e": 1.49}]}, {"line": "C 1s", "atom": "C3", "which": "the C whose bonds the defect changes most, or one of several such, which is on or near a site of its own, 1.9 Å from the nearest part of the defect", "neighbours_in_r²SCAN": "3 Si at 1.88 to 1.92 Å and 1 Ge at 1.90 Å", "Bader_charge_in_r²SCAN_e": -2.4, "against": "the line of C on the same kind of site in the perfect crystal", "shift_eV": {"r²SCAN": 1.13, "HSE06": 1.14, "PBEsol": 1.09}, "shift_from_the_mean_line_of_all_its_sites_eV": {"r²SCAN": 1.15, "HSE06": 1.17, "PBEsol": 1.12}, "agreement_between_methods": "The three methods agree on the sign. They span 0.05 eV, or 4% of their mean size.", "parts_in_r²SCAN_eV": {"initial_state": 1.24, "screening": -0.11}, "alignment_and_images_included_in_r²SCAN_eV": 0.62, "reference_sites_in_r²SCAN": [{"share": 0.5, "neighbours": "4 Si at 1.88 to 1.90 Å", "Bader_charge_e": -2.77, "shift_from_the_mean_eV": -0.03}, {"is_this_atom's": true, "share": 0.5, "neighbours": "4 Si at 1.89 Å", "Bader_charge_e": -2.77, "shift_from_the_mean_eV": 0.03}]}], "structure_in_r²SCAN": {"shape": "One O lies on a 4-fold site of C, with 3 Si at 1.94 Å and 1 Ge at 2.24 Å. One Ge lies on a 4-fold site of Si, with 3 C at 1.90 Å and 1 O at 2.24 Å. Those two atoms are 2.24 Å apart. The site of C that holds O is of kind 1 of 2, which has 4 Si at 1.88 to 1.90 Å in the perfect crystal. The site of Si that holds Ge is of kind 2 of 2, which has 4 C at 1.89 to 1.90 Å in the perfect crystal.", "largest_force_eV_per_Å": 0.02, "triplet_above_the_closed_shell_at_this_structure_and_k_point_eV": 2.52, "nearest_and_most_shifted_atoms": {"columns": "atom, x, y and z (Å from the defect's middle), Bader charge (e), and initial-state shift (eV; C 1s, Ge 2p, O 1s and Si 2p) from its own site in the perfect crystal, or for one of the defect's own atoms from its reference", "rows": ["O1 0.000 0.001 1.120 -1.61 -0.18", "Ge2 0.000 0.000 -1.120 +1.53 +1.73", "C3 1.603 -0.924 -1.562 -2.40 +1.24", "C4 0.001 1.850 -1.563 -2.40 +1.23", "C5 -1.603 -0.925 -1.563 -2.40 +1.24", "Si6 -1.616 -0.933 1.650 +2.81 +1.75", "Si7 0.001 1.867 1.650 +2.81 +1.76", "Si8 1.618 -0.933 1.651 +2.80 +1.76", "C9 -1.529 -0.881 3.489 -2.77 +0.86", "C10 1.530 -0.882 3.489 -2.77 +0.87", "C11 0.001 1.767 3.489 -2.77 +0.87", "Si12 1.552 -0.894 -3.480 +2.78 +0.72", "Si13 -0.001 1.794 -3.480 +2.78 +0.72", "Si14 -1.554 -0.896 -3.481 +2.77 +0.73", "C15 -3.049 0.007 0.971 -2.76 +0.97", "C16 -1.518 -2.645 0.971 -2.76 +0.97", "C17 -1.531 2.641 0.971 -2.76 +0.98", "C18 1.522 -2.647 0.972 -2.76 +0.98"]}, "references": {"Ge_Si(0)": "One Ge lies on a 4-fold site of Si, with 4 C at 1.96 Å. The site of Si that holds Ge is of kind 2 of 2, which has 4 C at 1.89 to 1.90 Å in the perfect crystal.", "O_C(+2)": "One O lies on a 4-fold site of C, with 4 Si at 2.00 to 2.02 Å. The site of C that holds O is of kind 1 of 2, which has 4 Si at 1.88 to 1.90 Å in the perfect crystal."}, "primitive_cell_Å": ["3.0779 0.0000 0.0000", "-1.5390 2.6655 0.0000", "0.0000 0.0000 10.0772"], "supercell_matrix": [[0, 4, 0], [2, -1, -1], [-5, -2, 0]], "nearest_image_Å": 12.3}, "run_times": ["r²SCAN relaxation in VASP, with core levels and a triplet's single point, 3 runs (160 atoms): 444 to 570 s each on 16 vCPUs (AMD EPYC).", "r²SCAN relaxation of the perfect cell in VASP, with core levels (160 atoms): 178 s on 16 vCPUs (AMD EPYC).", "r²SCAN single point in VASP, and its Bader charges in critic2, 4 runs (160 atoms): 349 to 429 s each on 16 vCPUs (AMD EPYC).", "r²SCAN single points without a core hole and with each, in VASP, from a semilocal warm-up, 4 runs (160 atoms): 241 to 649 s each on 16 vCPUs (AMD EPYC, Intel Xeon).", "HSE06 single point without a core hole, in VASP, from a semilocal warm-up, 4 runs (160 atoms): 427 to 764 s each on 16 vCPUs (AMD EPYC, Intel Xeon).", "HSE06 single point with a core hole, in VASP, from a semilocal warm-up, 7 runs (160 atoms): 405 to 3,527 s each on 16 vCPUs (AMD EPYC, Intel Xeon).", "PBEsol single points without a core hole and with each, in VASP, from a semilocal warm-up, 4 runs (160 atoms): 99 to 496 s each on 16 vCPUs (AMD EPYC, Intel Xeon).", "PBEsol single point without a core hole, in VASP, from a semilocal warm-up (160 atoms): 79 s on 16 vCPUs (AMD EPYC)."]}